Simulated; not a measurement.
{"formula": "Cs3CeSc2S6", "space_group": "C2/m", "property": "magnetic ordering temperature, exchange couplings and magnons", "method": {"name": "r²SCAN+rVV10 fit to collinear orders' energies, with a classical Monte Carlo", "program": "The DFT code and UppASD 6.0.2", "known_error": "Our tests had too few crystals with such spins to give its error."}, "notes": ["These values belong to the calculated collinear order, which may well not be the real one, and another order would have others.", "The couplings are from the energies of collinear orders, with the relaxed crystal held. 10 runs were made, in cells of up to 24 atoms. The k-meshes have 30 to 45 points.", "The Curie–Weiss temperature is much rougher than an ordering temperature, and can have the wrong sign where couplings compete.", "With the same couplings, quantum spins S would have mean-field and Curie–Weiss temperatures (S + 1)/S times as large as these classical ones.", "The remaining notes are on the crystal's structure and ground state.", "r²SCAN leaves the 4f electron of trivalent Ce at the Fermi level, which can make an insulator a metal. A partly filled 4f shell has several states in r²SCAN, and a calculation can end in one that is up to 0.1 eV per atom above the lowest.", "Beside the open 4f shell of trivalent Ce, Eu or Yb, the gap in r²SCAN+rVV10 usually opens at the 4f levels, and was 4 to 8 times too narrow in our tests on five oxides.", "r²SCAN+rVV10 can choose the wrong magnetic order, or give one to a crystal that really has none."], "caution": "Some of these results are doubtful; see the notes after them.", "values": {"curie_temperature_K": null}, "structure": {"cell": {"a": 6.912, "b": 11.968, "c": 8.296, "beta": 106.15}, "sites": [["Cs", "2a", 0, 0, 0], ["Cs", "4g", 0, 0.337, 0], ["Ce", "2d", 0, 0.5, 0.5], ["Sc", "4h", 0, 0.1668, 0.5], ["S", "4i", 0.2034, 0, 0.6771], ["S", "8j", 0.2376, 0.3221, 0.6788]], "relaxed_in": "r²SCAN+rVV10", "starting_structure": "a calculated one from the Alexandria database"}, "ground_state": {"method": "r²SCAN+rVV10", "program": "dft", "energy_above_hull_meV_per_atom": 22, "magnetic_order": "ferromagnetic", "kind_of_order_is_decided_in_this_method": false}, "notes_on_the_results": {"notes": ["Those differ slightly, which adds to the error of any difference between the runs, and can by itself fail a check.", "Because of the f moments of Ce, none of the figures below is given as a value.", "They are fitted to E = −Σ J e·e over pairs of unit vectors, so a positive J favours parallel spins. There are 4 couplings, out to 9.2 Å, which take in those of longer bonds. Of the couplings, 2 are too small to tell from none, and taken as none. The fit misses the energies by 0.01 meV per spin, where those energies span 0.49 meV per spin. The spins are Ce 1.0 μB, by the orders' net moments. Spin–orbit coupling is left out, and the functional describes the f moments of Ce badly, so what follows may be far from the truth.", "The chief couplings in meV, each with the first atom's number of such neighbours: Ce–Ce +0.12 (6 at 6.91 Å).", "All of one atom's couplings add up to: Ce +0.72 meV.", "In the model this order is stable against every small turn, so no spiral, canting or other order lies lower.", "In a classical Monte Carlo (UppASD) it orders at 1.3 K, against 2.8 K in mean field. In one direction its order has next to no stiffness, since its layers or chains are hardly coupled or since couplings cancel, and a lone layer or chain of such spins never quite orders. So the Monte Carlo's figure is only an estimate: the temperature at which the order spreads across the finite sample that was simulated, or across one of its layers. Whether and where the real crystal orders would depend on its anisotropy and on quantum fluctuations, which are left out. The Curie–Weiss temperature is +2.8 K for these classical spins.", "Magnons, by UppASD's linear spin-wave theory without anisotropy: their band is 2.2 meV wide, and some spins twist almost freely, at least in one direction, so no stiffness is given for the long waves.", "The remaining notes are on the crystal's structure and ground state.", "The magnetic order is undecided, since the lowest states are too close to rank with confidence."]}, "run_times": {"this_property": ["r²SCAN+rVV10 single point, 6 runs (24 atoms, spin-polarised): from 33 s (30 k-points) to 85 s (32 k-points) on 16 vCPUs (Intel Xeon), summing to 5.2 min.", "r²SCAN+rVV10 single point, 4 runs (24 atoms, spin-polarised): from 32 s (45 k-points) to 59 s (36 k-points) on 16 vCPUs (Intel Xeon), summing to 3.2 min.", "UppASD, classical Heisenberg Monte Carlo temperature scan with the model's ground state and spin waves (1 spin and 3 couplings per cell, supercells of some thousands of spins): 19 s on 16 vCPUs (AMD EPYC).", "Together these used 2.3 vCPU-hours."]}}